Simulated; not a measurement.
{"material": "amorphous In₄₁Sn₂₃Ga₁₉W₁₇ oxide", "nominal_atomic_percent": {"Ga": 6.62, "In": 14.29, "O": 65.16, "Sn": 8.01, "W": 5.92}, "how_its_cells_were_made": "The learned potential PET-MAD-S 1.6 cooled 6 melts of about 100 atoms (starting temperature 2900 to 4000 K) at 65 to 220 K/ps, with its pressure corrected to DFT's, to 45% of their starting temperature, and then to 300 K in a few ps. VASP, in r²SCAN+rVV10 without spin, then relaxed each glass's atoms and volume at 0 K. Springs kept the hot anions from pairing. So fast a quench leaves more disorder than a real glass has, and the composition may really crystallise or unmix.", "cell": "Number 6 of 6. One cell's values scatter about the glass's.", "atoms_in_the_cell": {"Ga": 7, "In": 15, "O": 67, "Sn": 8, "W": 6}, "structure": {"method": "A learned potential's quench, last relaxed in r²SCAN+rVV10 by our DFT code.", "cubic_cell_side_angstrom": 10.97, "positions_angstrom": {"Ga": [[7.36, 10.29, 2.55], [10.3, 4.53, 2.7], [5.66, 4.75, 1.84], [2.3, 9.52, 0.43], [2.56, 3.25, 7.18], [8.21, 0.57, 5.47], [7.85, 3.58, 3.86]], "In": [[3.41, 6.14, 10.25], [7.34, 3.22, 7.13], [10.67, 4.29, 5.88], [5.78, 9.05, 5.56], [4.69, 3.3, 4.54], [8.52, 7.4, 1.83], [3.33, 5.94, 6.91], [1.46, 2.01, 3.09], [8.48, 8.86, 9.63], [4.87, 8.77, 9.07], [0.0, 9.53, 3.83], [4.11, 0.78, 6.51], [8.05, 2.38, 0.68], [4.64, 1.63, 1.07], [6.57, 0.51, 8.7]], "O": [[8.16, 7.12, 3.89], [9.71, 8.24, 0.2], [8.88, 3.31, 2.34], [1.72, 6.57, 1.97], [6.91, 5.98, 1.12], [0.75, 5.08, 3.93], [3.11, 6.08, 4.65], [5.58, 2.1, 7.56], [6.95, 8.7, 1.6], [9.26, 8.76, 7.73], [1.41, 0.1, 4.14], [4.11, 4.06, 6.33], [7.95, 1.93, 9.63], [5.19, 8.7, 3.62], [8.34, 4.41, 10.57], [5.12, 4.77, 10.77], [5.37, 10.19, 7.34], [9.19, 4.79, 4.4], [1.72, 7.39, 6.98], [3.06, 1.0, 2.23], [8.39, 0.36, 1.31], [0.7, 9.27, 8.71], [3.19, 2.84, 0.0], [1.47, 5.27, 10.57], [6.17, 2.98, 1.48], [3.55, 9.32, 1.77], [1.99, 7.85, 10.63], [7.21, 7.74, 6.34], [10.83, 1.02, 1.8], [7.59, 2.32, 5.15], [6.37, 4.32, 8.74], [9.35, 9.51, 2.53], [9.44, 3.27, 7.37], [1.9, 8.41, 4.14], [4.85, 7.58, 10.87], [3.02, 1.73, 8.39], [4.28, 6.87, 8.5], [5.38, 1.51, 10.15], [3.24, 4.38, 8.71], [0.34, 0.98, 7.79], [10.06, 6.0, 1.57], [7.21, 10.34, 4.49], [3.74, 10.09, 5.12], [6.2, 4.43, 3.65], [9.69, 10.75, 10.12], [3.13, 3.72, 3.12], [4.29, 5.99, 2.19], [9.9, 0.07, 5.09], [6.65, 9.69, 9.69], [0.79, 3.59, 1.83], [3.39, 10.06, 9.81], [0.1, 2.57, 4.68], [4.83, 1.29, 4.56], [10.7, 2.57, 10.13], [10.76, 6.81, 9.07], [2.4, 1.95, 5.85], [7.54, 6.88, 9.46], [1.4, 4.62, 6.92], [5.72, 0.16, 2.13], [9.86, 6.52, 6.36], [8.23, 0.74, 7.35], [3.95, 7.91, 6.15], [0.63, 9.38, 1.62], [1.2, 0.01, 10.81], [0.35, 9.03, 5.98], [7.26, 5.07, 6.09], [2.31, 10.37, 6.99]], "Sn": [[4.15, 10.63, 3.27], [1.88, 0.05, 8.9], [1.31, 3.34, 10.89], [5.06, 7.91, 1.81], [4.62, 3.1, 9.28], [0.61, 0.94, 5.78], [0.36, 6.88, 0.22], [9.66, 1.68, 8.67]], "W": [[2.4, 5.46, 3.2], [2.37, 8.83, 5.79], [6.95, 5.39, 10.2], [10.26, 10.57, 0.95], [8.22, 6.48, 5.57], [10.92, 8.02, 7.74]]}}, "density": {"method": "The volume that VASP's r²SCAN+rVV10 gave after the learned potential's quench.", "known_error": "It was 4% from the measured density (root mean square) in 45 oxide glasses and dense films.", "g_per_cm3": 6.71}, "thermal_conductivity": {"method": "Calculated by the harmonic theory of Allen and Feldman, in r²SCAN+rVV10 without spin, by our plane-wave PAW DFT code. That relaxed the cell's atoms again at its volume, to 0.003 eV/Å, and found its force constants by perturbation theory, at 500 eV and Γ. They were interpolated to 4×4×4 wavevectors, with the long-ranged forces of the Born charges. A mode's diffusivity sums its couplings to the others by the heat flux, and we gave that sum's delta function a Gaussian's standard deviation of 0.99 meV, which is four spacings of the lower half of the modes. The modes have Bose–Einstein statistics, and the structure is frozen at every temperature. Anharmonicity, the long free paths of sound waves, any electrons' heat and a film's interfaces are left out.", "known_error": "It usually reads low, and it failed its check on films. For about 55 bulk oxide glasses at room temperature, it gave a median 0.8 of the measured value, and 0.65 to 1.1 for eight in ten. About a quarter of those were measured as diffusivities, which we multiplied by our own heat capacities. For 19 oxide and nitride films the median was 0.8 too, but that range was 0.5 to 1.6, and it predicted the changes between one laboratory's films no better than assuming none. In–Zn and In–Ga–Zn oxides read 0.45 to 0.75, and no oxide of Hf or Zr could be checked. Other temperatures are nearly unchecked, and the cold values can be much lower still, as Si₃N₄'s was at 100 K.", "at_300_k_w_per_m_k": 0.718, "along_x_y_and_z_at_300_k_w_per_m_k": [0.726, 0.695, 0.734], "by_temperature_w_per_m_k": {"100 K": 0.403, "150 K": 0.529, "200 K": 0.616, "250 K": 0.676, "300 K": 0.718, "400 K": 0.771, "500 K": 0.8, "600 K": 0.817}}, "dielectric_response": {"method": "Perturbation theory in r²SCAN+rVV10 by our DFT code, on a shifted 2×2×2 mesh, with the ions' part from the harmonic modes at Γ. One soft mode can dominate that part in a cell.", "known_error": "These weren't themselves checked against measurements. In 356 oxide cells both constants were a median 2% above those of a method in VASP, whose static constant erred by about 25% against measured oxides. That one was 1.6 to 1.8 times too high for five of nine films with much La or Zr, and only 0.4 to 0.6 of the four highest measured constants, those of Nb₂O₅, SrTa₂O₆, LaLuO₃ and a bismuth borate.", "electronic_dielectric_constant": 4.24, "static_dielectric_constant": 14.3, "mean_born_charges_e": {"Ga": 3.05, "In": 3.45, "O": -2.06, "Sn": 4.15, "W": 5.33}}, "notes_on_the_results": {"remarks": ["1 of the 6 melts showed Bragg peaks at first, and ended amorphous only when cooled again, faster."]}, "run_times": ["r²SCAN+rVV10 relaxation, perturbation theory with a field and Allen–Feldman sums in our DFT code (103 atoms): 616 s on 16 vCPUs (AMD EPYC)."]}